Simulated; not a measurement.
{"formula": "Ba2Ir3AgSn4", "space_group": "P-4m2", "property": "Bader charges", "method": {"name": "r²SCAN, with Bader's analysis of the density", "program": "our DFT code", "known_error": "In our tests on over 100 crystals, our DFT code's and VASP's mean charges of an element differed by 0.01 e in the median, and by about 0.3 e at most, in perchlorates, where our DFT code's match a calculation with all the electrons."}, "notes": ["Sites are numbered by element in the order of the structure's list, and are given only where an element's atoms differ by 0.05 e or more.", "A Bader charge is not an oxidation state: in a salt it's usually smaller, and in an alloy it also counts how the atoms share the space.", "Our own script averages the atoms' charges, and gives any maximum of the density on a bond between two like atoms of a non-metal or metalloid to those atoms.", "Electrons between the atoms, as in an electride, count as an atom's unless the density has a maximum there.", "The values leave out spin–orbit coupling."], "structure": {"cell": {"a": 4.731, "c": 10.748}, "sites": [["Ba", "2g", 0, 0.5, 0.2481], ["Ir", "1a", 0, 0, 0], ["Ir", "2g", 0, 0.5, 0.6232], ["Ag", "1b", 0.5, 0.5, 0], ["Sn", "1c", 0.5, 0.5, 0.5], ["Sn", "1d", 0, 0, 0.5], ["Sn", "2g", 0, 0.5, 0.8711]], "relaxed_in": "r²SCAN", "starting_structure": "a calculated one from the Alexandria database"}, "values": {"mean_charges_e": {"Ba": 1.29, "Ir": -1.27, "Ag": -0.33, "Sn": 0.39}, "charges_of_unlike_sites_e": {"Ir1": -1.1, "Ir2": -1.36, "Sn1": 0.5, "Sn2": 0.5, "Sn3": 0.29}, "mean_basin_volumes_Å3": {"Ba": 25.2, "Ir": 27.4, "Ag": 21.4, "Sn": 21.7}}, "ground_state": {"method": "r²SCAN", "program": "our DFT code", "energy_above_hull_meV_per_atom": 55, "magnetic_order": "none"}, "run_times": {"this_property": ["Our DFT code, r²SCAN single point with Bader charges (10 atoms, 384 k-points): 50 s on 4 vCPUs (AMD EPYC)."]}}